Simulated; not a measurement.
{"formula": "NaLiAlF5", "space_group": "C2/c", "property": "orbital make-up of the electronic states", "method": {"name": "r²SCAN, with Löwdin's projections of the states", "program": "our DFT code", "known_error": "In our tests on 61 crystals, our DFT code and VASP agreed within 0.05 eV on a centre and 1 point on a share nine times in ten, but another choice of orbitals often changes a share by 10 to 60% of itself, and typically moves a centre by 0.1 eV, or by 0.3 for an early metal's d and 0.7 for a metal's p."}, "notes": ["Our DFT code projects the states on free atoms' orbitals, made orthogonal by Löwdin's method, and our own script averages over energy, so counts and shares are approximate.", "A shell's centre is the mean energy of the middle 80% of its filled states, over all its element's atoms, and its marks are the means around their 10% and 90% points. Its count includes its share of the bonds, so a formally empty shell has one too.", "What a shell has below the lowest energy that is counted, as in the 2s bands of N, O and F, is left out, so its count can be short.", "Energies are from the valence-band top, and states are counted down to −12 eV. A shell may have gaps between its marks, so its centre is a mean and needn't be a level. Weight in a distant band can pull a mark far out, and the centre too.", "The shares of the highest filled and the lowest empty state are means over any states that are degenerate with them. Those within 0.3 eV can differ, since a flatter band nearby can outweigh that state.", "The remaining notes are on the crystal's structure and ground state.", "The gap of a halide in r²SCAN is typically 25 to 35% too narrow, by our tests."], "caution": "Some of these results are doubtful; see the notes after them.", "values": {"filled_shells": {"Al 3p": {"electrons_per_atom": 0.5, "centre_eV": -3.03, "lower_mark_eV": -4.5, "upper_mark_eV": -1.6}, "F 2p": {"electrons_per_atom": 5.7, "centre_eV": -1.57, "lower_mark_eV": -3.5, "upper_mark_eV": -0.4}}, "shares_within_0.3_eV_of_the_valence_band_top_percent": {"F 2p": 100}, "shares_within_0.3_eV_of_the_conduction_band_bottom_percent": {"F 2p": 1, "Al 3p": 1, "the rest": 98}, "shares_of_the_highest_filled_state_percent": {"F 2p": 100}, "shares_of_the_lowest_empty_state_percent": {"the rest": 100}}, "structure": {"cell": {"a": 6.389, "b": 8.794, "c": 7.05, "beta": 113.45}, "sites": [["Na", "4e", 0, 0.3339, 0.25], ["Li", "4e", 0, 0.6872, 0.25], ["Al", "4a", 0, 0, 0], ["F", "4e", 0, 0.0604, 0.25], ["F", "8f", 0.096, 0.1888, 0.593], ["F", "8f", 0.209, 0.4451, 0.9197]], "relaxed_in": "r²SCAN", "starting_structure": "a calculated one from the Alexandria database"}, "ground_state": {"method": "r²SCAN", "program": "our DFT code", "energy_above_hull_meV_per_atom": 10, "magnetic_order": "none"}, "notes_on_the_results": {"notes": ["The rest of the states lies in shells that aren't named, such as most elements' outer s, or in no orbital, as between the atoms. At the conduction-band bottom it is so large that the named shells are a poor description. Most metals' empty p shells aren't projected on, so their neighbours' counts and shares take in part of that weight."]}, "run_times": {"this_property": ["Our DFT code, r²SCAN single point with density of states (16 atoms, 100 k-points, 1,296-point k-mesh for the density of states): 38 s on 16 vCPUs (Intel Xeon)."]}}